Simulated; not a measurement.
{"formula": "C15H11AgCl3N5O3", "space_group": "P-1", "property": "band gap", "method": {"name": "HSE06, without phonons or spin–orbit coupling, but for the values that name the coupling", "program": "dft", "known_error": "In our tests on 80 compounds of Cu or Ag, HSE06 missed the measured gap by 0.35 eV on average, and was usually too narrow."}, "notes": ["Coordinates of k are in the reciprocal axes of the conventional cell."], "structure": {"cell": {"a": 8.099, "b": 9.499, "c": 12.378, "alpha": 79.38, "beta": 83.81, "gamma": 64.53}, "sites": [["Ag", "2i", 0.0816, 0.2972, 0.4549], ["C", "2i", 0.1177, 0.7642, 0.3223], ["C", "2i", 0.1592, 0.2279, 0.0136], ["C", "2i", 0.2173, 0.739, 0.2236], ["C", "2i", 0.2242, 0.4836, 0.2621], ["C", "2i", 0.2783, 0.5916, 0.1925], ["C", "2i", 0.3495, 0.9404, 0.4392], ["C", "2i", 0.3623, 0.6525, 0.996], ["C", "2i", 0.3692, 0.1743, 0.6578], ["C", "2i", 0.3916, 0.5457, 0.0938], ["C", "2i", 0.3843, 0.0207, 0.6878], ["C", "2i", 0.422, 0.623, 0.5612], ["C", "2i", 0.4207, 0.4781, 0.6036], ["C", "2i", 0.4696, 0.6072, 0.903], ["C", "2i", 0.4955, 0.8027, 0.4118], ["C", "2i", 0.5003, 0.6472, 0.4569], ["O", "2i", 0.0397, 0.6861, 0.7437], ["O", "2i", 0.0428, 0.8833, 0.6238], ["O", "2i", 0.0743, 0.8771, 0.7974], ["N", "2i", 0.0526, 0.8153, 0.7224], ["N", "2i", 0.0776, 0.6538, 0.3872], ["N", "2i", 0.1282, 0.5136, 0.3552], ["N", "2i", 0.3411, 0.0844, 0.4057], ["N", "2i", 0.4765, 0.1051, 0.3438], ["H", "2i", 0.0351, 0.2782, 0.0636], ["H", "2i", 0.0667, 0.877, 0.3515], ["H", "2i", 0.2473, 0.8329, 0.1747], ["H", "2i", 0.2342, 0.9351, 0.4902], ["H", "2i", 0.2526, 0.7699, 0.992], ["H", "2i", 0.2582, 0.3679, 0.2419], ["H", "2i", 0.2522, 0.2722, 0.6859], ["H", "2i", 0.2786, -0.0046, 0.7375], ["H", "2i", 0.3667, 0.7175, 0.61], ["H", "2i", 0.3616, 0.4619, 0.6853], ["H", "2i", 0.4438, 0.69, 0.8269], ["Cl", "2i", 0.1358, 0.0949, 0.9398], ["Cl", "2i", 0.189, 0.3821, 0.9212], ["Cl", "2i", 0.3423, 0.1259, 0.1047]], "relaxed_in": "r²SCAN+rVV10", "starting_structure": "a measured one from the Crystallography Open Database"}, "values": {"band_gap_eV": 2.93, "gap_type": "direct", "valence_top_at": "zone-boundary point k = (0, 0.5, 0)", "conduction_bottom_at": "zone-boundary point k = (0, 0.5, 0)", "least_direct_gap_eV": 2.93, "band_gap_with_spin_orbit_eV": 2.92}, "ground_state": {"method": "r²SCAN+rVV10", "program": "dft", "energy_above_hull_meV_per_atom": 462, "band_gap_eV": 1.76, "magnetic_order": "none"}, "notes_on_the_results": {"notes": ["The gap with spin–orbit coupling is HSE06's, less the 0.01 eV that the coupling takes from the gap in r²SCAN on this structure."]}, "run_times": {"this_property": ["HSE06 single point with band energies (76 atoms, 12 k-points, bands at 6 k-points): 77 s on 32 vCPUs (Intel Xeon).", "r²SCAN single point, 2 runs (76 atoms): 12 s (18 k-points) and 27 s (60 k-points) on 16 vCPUs (AMD EPYC).", "r²SCAN single point with band energies, 3 runs (76 atoms, 18 k-points): from 26 s (bands at 30 k-points) to 74 s (bands at 95 k-points) on 16 vCPUs (AMD EPYC), summing to 2.2 min.", "r²SCAN+SOC single point with band energies (76 atoms, 18 k-points, with a search for the band edges over many further k-points): 50 s on 16 vCPUs (AMD EPYC).", "Together these used 99 vCPU-minutes.", "Of these, the runs added for a study of the band edges with spin–orbit coupling (methods run: r²SCAN, r²SCAN+SOC) used 58 vCPU-minutes.", "A calculation may also rest on runs that weren't added for it."]}}